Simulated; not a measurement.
{"material": "amorphous SiO₂/largely crystalline HfO₂ with an oxide layer of 75% Sn and 25% Tc", "family": "dipole layers between amorphous silica and largely crystalline hafnia", "design": {"dopant": "Tc", "codopant": "Sn", "share": 75}, "added_cations_1e14_per_cm2": {"Sn": 5.44, "Tc": 1.81}, "method": "Learned potentials made this structure. NEP89 quenched the two films, and PET-MAD relaxed them, and then, with every mass set to 25 u, melted the middle of the stack at 5000 K, held it at 3200 K for 4.5 ps, cooled it to 1400 K in 9 ps and then to 100 K, and relaxed it. r²SCAN at 500 eV (PAW, Γ point, dipole correction) then relaxed it for up to 12 steps, towards 0.12 eV/Å. Atoms tagged 0 stayed where the potentials put them, and those tagged 2 moved as one body. The undoped stacks' and crystalline oxides' values were calculated beforehand in the DFT code, with the same PAW files. A threshold shift is the vacuum step of a blank, which is the same stack with a layer of HfO₂, less this stack's. In trials with Tc alone, no chain of bonds joined the silica to the hafnia in 8 of 11 cells. The shift of such a cell is that of two separate faces with the oxide between them, and not of a bonded gate stack.", "check_against_measurements": "This method missed its check: for six elements, differences between mean shifts were 0.32 V off, where 0.25 was allowed and predicting no change gives 0.44. That supports a large change's direction, and not its size. The other quantities are unchecked. No measured shift was compared for Sn. No measured shift was compared for Tc.", "limits": "There is no silicon channel, gate metal or fixed charge, and the layer was put at the interface by hand. The potentials have no explicit long-range electrostatics. PET-MAD's energies favour large dipoles more than r²SCAN's do, so it probably exaggerates differences between layers. The slab's free faces can set its gap. The melt's height is fixed by an assumed volume for each oxide, which the added thickness mostly repeats.", "note": "This is one small glass. Its step scatters from glass to glass by 0.6 to 1.2 V, depending on the layer, so only the mean of many is a prediction. A state's shares are as the DFT code divides it among the atoms, and another division would give other shares.", "zero_of_the_shifts": "The blank only adds HfO₂ to HfO₂, which should shift nothing, yet its vacuum step lies 0.26 ± 0.05 V from that of the stack with no layer, for an unknown cause. So the zero of these shifts is unsure by about that much, and those from the blank were mostly more negative than the measured ones.", "threshold_shift_of_all_cells_V": {"mean": 0.016, "standard_error": 0.079, "cells": 110, "mean_from_the_stack_with_no_layer": 0.303}, "r2SCAN": {"vacuum_step_hafnia_less_silica_eV": -1.956, "slab_gap_eV": 1.429, "highest_filled_state_shares": {"O": 0.94, "Si": 0.0, "Hf": 0.05, "Tc": 0.01, "Sn": 0.0}, "lowest_empty_state_shares": {"O": 0.46, "Si": 0.0, "Hf": 0.03, "Tc": 0.51, "Sn": 0.01}, "threshold_shift_V": 0.432, "largest_force_left_eV_per_angstrom": 0.811, "dopants": {"Sn": {"effective_coordination_number": 4.83, "oxygen_bond_angstrom": 2.03, "share_of_its_oxygens_on_Si": 0.42, "share_of_its_oxygens_on_Hf": 0.5}, "Tc": {"effective_coordination_number": 4.15, "oxygen_bond_angstrom": 1.763, "share_of_its_oxygens_on_Si": 0.0, "share_of_its_oxygens_on_Hf": 0.78}}, "Si_O_Si_bridges": 40, "oxygens_on_one_Si": 16, "O_O_bonds": 0}, "structure_from_the_learned_potentials": {"cell_angstrom": [10.5, 10.5, 30.0], "elements": "O Si Si O O O Si O O O O Si O Si Si O Si Si O O O Si Si O O O O O O O O O Si O O O Si Si O O O Si O O O O Si O Si O Si O O O O Si O O Si Si O O Si Si O O Si O Si O O O Hf O O Hf O O Hf O O O Hf Hf Hf O O Hf O O Hf O O Hf O O O Hf O O O O O O Hf Hf O O O O O O O O O O O Hf Hf O O O O O O Hf Hf O O Hf O O Hf Hf Hf O O O O Hf O Hf Hf Hf O Tc O O O Sn O O Sn Tc O O O O Sn O O Sn O O O O O O Sn O Sn", "tags": "110111100111101011111011101101111001010000000011000001100111110010010000122122112221122122111222111111122111211212221221112122122211222221111221111111111111111111111111111", "positions_angstrom": [[1.514, 2.607, 9.755], [1.748, 8.078, 9.527], [0.545, 3.571, 8.931], [0.265, 2.71, 12.149], [0.07, 4.704, 10.03], [8.248, 2.967, 11.944], [4.304, 3.756, 16.102], [4.433, 6.752, 5.344], [5.133, 9.379, 5.84], [8.52, 9.293, 10.664], [4.868, 5.527, 9.56], [10.083, 6.153, 10.566], [9.149, 0.983, 13.347], [8.955, 9.348, 6.98], [7.77, 3.621, 18.194], [5.259, 4.156, 5.4], [8.506, 6.771, 12.996], [7.175, 8.879, 11.506], [4.06, 10.075, 12.607], [4.318, 0.576, 10.153], [6.217, 4.328, 12.692], [8.358, 6.497, 8.234], [3.284, 10.39, 11.203], [0.098, 6.349, 17.16], [2.536, 3.557, 12.23], [4.256, 7.725, 7.781], [8.726, 6.488, 9.772], [9.694, 6.075, 12.137], [6.817, 6.023, 8.158], [6.921, 9.736, 12.922], [7.33, 7.34, 12.015], [5.117, 10.346, 15.266], [5.743, 0.078, 9.57], [9.848, 2.943, 7.956], [9.446, 10.3, 8.194], [5.719, 6.701, 19.107], [4.066, 5.213, 5.778], [1.682, 2.479, 11.372], [5.896, 3.523, 7.81], [5.955, 1.586, 5.884], [10.474, 4.151, 5.667], [6.244, 3.152, 6.264], [1.408, 8.662, 8.017], [2.59, 8.597, 5.776], [10.284, 9.016, 6.055], [8.441, 7.936, 7.554], [6.693, 3.262, 11.58], [9.617, 1.105, 10.584], [6.064, 0.06, 6.498], [7.864, 3.404, 6.078], [1.165, 8.214, 6.484], [2.559, 4.74, 5.33], [1.379, 4.453, 7.833], [7.243, 0.764, 9.583], [2.143, 0.96, 11.588], [1.242, 4.994, 6.282], [0.971, 6.608, 6.313], [2.566, 6.687, 9.396], [9.398, 1.852, 12.023], [8.734, 0.095, 9.684], [5.982, 9.167, 10.419], [6.785, 3.931, 10.111], [9.262, 3.897, 6.742], [3.867, 6.323, 8.571], [2.54, 9.14, 10.456], [5.434, 0.229, 7.998], [4.122, 8.143, 6.183], [0.468, 7.492, 10.325], [6.134, 4.733, 8.871], [9.126, 5.378, 7.384], [7.634, 10.082, 6.341], [3.843, 5.244, 7.377], [9.34, 5.518, 15.903], [5.689, 7.691, 22.853], [5.688, 10.414, 22.66], [9.5, 1.495, 15.236], [9.189, 7.69, 22.852], [7.441, 5.204, 24.614], [9.385, 5.311, 20.545], [6.555, 3.879, 19.223], [9.191, 10.414, 22.66], [0.438, 2.764, 24.664], [9.189, 3.912, 24.241], [0.33, 2.368, 19.43], [6.184, 0.92, 16.824], [3.938, 5.205, 24.615], [9.187, 2.44, 22.852], [3.96, 7.551, 19.197], [3.938, 8.013, 24.667], [7.438, 2.763, 24.67], [9.065, 10.18, 20.526], [0.32, 1.636, 17.28], [2.057, 3.481, 18.961], [9.19, 9.161, 24.243], [0.439, 8.013, 24.666], [0.44, 10.455, 24.617], [4.599, 2.49, 17.148], [2.179, 4.999, 20.416], [2.645, 7.438, 15.319], [0.334, 9.179, 20.631], [1.358, 9.255, 18.126], [4.045, 8.477, 17.508], [8.031, 4.814, 17.124], [0.438, 5.205, 24.615], [2.19, 3.911, 24.241], [5.7, 5.226, 20.461], [3.876, 6.336, 20.997], [7.354, 0.935, 21.088], [7.439, 10.454, 24.617], [3.378, 4.809, 16.876], [5.398, 0.815, 18.755], [9.191, 5.164, 22.657], [9.323, 1.044, 19.248], [2.19, 10.414, 22.66], [5.69, 5.165, 22.659], [5.69, 2.44, 22.854], [0.414, 3.904, 20.793], [5.69, 3.911, 24.242], [7.438, 6.576, 23.141], [7.498, 5.941, 21.114], [3.561, 3.177, 14.794], [0.489, 6.366, 20.972], [2.19, 2.439, 22.852], [0.606, 1.205, 21.08], [3.939, 2.764, 24.668], [3.939, 1.324, 23.143], [3.787, 2.295, 19.152], [7.44, 8.013, 24.669], [2.188, 5.165, 22.658], [2.189, 9.161, 24.242], [2.154, 0.98, 19.006], [8.55, 6.735, 19.042], [0.438, 6.575, 23.14], [5.69, 9.161, 24.243], [0.438, 1.325, 23.142], [2.188, 7.691, 22.85], [3.939, 10.455, 24.618], [0.102, 10.018, 15.804], [5.673, 4.532, 15.747], [1.992, 10.163, 20.588], [7.59, 2.242, 17.339], [7.438, 1.325, 23.143], [3.938, 6.576, 23.141], [5.71, 10.415, 20.524], [6.658, 9.272, 17.475], [1.194, 0.057, 17.024], [9.259, 9.181, 18.338], [7.92, 0.093, 15.723], [9.165, 3.742, 19.09], [6.972, 3.913, 14.451], [8.867, 3.428, 15.062], [0.88, 4.986, 15.148], [5.533, 0.692, 13.385], [7.907, 8.177, 18.248], [2.389, 6.334, 18.79], [6.304, 1.98, 14.747], [3.863, 9.162, 20.383], [7.317, 9.067, 20.015], [1.766, 3.527, 14.087], [0.819, 1.968, 14.728], [8.219, 7.474, 16.513], [7.543, 8.796, 14.978], [5.866, 1.879, 11.808], [9.026, 8.024, 13.898], [4.063, 3.905, 20.343], [4.013, 1.194, 20.952], [2.702, 0.197, 16.266], [8.087, 5.72, 14.189], [4.253, 8.531, 15.593], [5.884, 7.742, 14.848], [1.974, 6.143, 16.688]]}, "structure_after_r2SCAN": {"cell_angstrom": [10.5, 10.5, 30.0], "elements": "O Si Si O O O Si O O O O Si O Si Si O Si Si O O O Si Si O O O O O O O O O Si O O O Si Si O O O Si O O O O Si O Si O Si O O O O Si O O Si Si O O Si Si O O Si O Si O O O Hf O O Hf O O Hf O O O Hf Hf Hf O O Hf O O Hf O O Hf O O O Hf O O O O O O Hf Hf O O O O O O O O O O O Hf Hf O O O O O O Hf Hf O O Hf O O Hf Hf Hf O O O O Hf O Hf Hf Hf O Tc O O O Sn O O Sn Tc O O O O Sn O O Sn O O O O O O Sn O Sn", "tags": "110111100111101011111011101101111001010000000011000001100111110010010000122122112221122122111222111111122111211212221221112122122211222221111221111111111111111111111111111", "positions_angstrom": [[1.614, 2.671, 9.728], [1.777, 8.067, 9.512], [0.545, 3.571, 8.931], [0.378, 2.771, 12.053], [0.058, 4.699, 10.014], [8.314, 3.057, 11.958], [4.753, 3.177, 15.729], [4.433, 6.752, 5.344], [5.133, 9.379, 5.84], [8.62, 9.407, 10.676], [4.864, 5.512, 9.566], [10.118, 6.166, 10.524], [9.326, 0.936, 13.04], [8.955, 9.348, 6.98], [8.556, 3.32, 17.982], [5.259, 4.156, 5.4], [8.645, 6.832, 12.944], [7.262, 8.938, 11.477], [4.096, 10.122, 12.669], [4.38, 0.524, 10.206], [6.299, 4.395, 12.672], [8.358, 6.497, 8.234], [3.329, 10.331, 11.232], [0.649, 5.876, 17.054], [2.797, 3.354, 12.213], [4.256, 7.725, 7.781], [8.74, 6.497, 9.769], [9.815, 6.099, 12.11], [6.817, 6.023, 8.158], [6.933, 9.81, 12.82], [7.454, 7.393, 11.997], [5.618, 10.245, 15.193], [5.778, 0.043, 9.557], [9.848, 2.943, 7.956], [9.446, 10.3, 8.194], [6.677, 6.53, 18.783], [4.066, 5.213, 5.778], [1.79, 2.431, 11.332], [5.896, 3.523, 7.81], [5.955, 1.586, 5.884], [10.474, 4.151, 5.667], [6.244, 3.152, 6.264], [1.408, 8.662, 8.017], [2.59, 8.597, 5.776], [10.284, 9.016, 6.055], [8.441, 7.936, 7.554], [6.746, 3.321, 11.546], [9.63, 1.307, 10.368], [6.064, 0.06, 6.498], [7.864, 3.404, 6.078], [1.165, 8.214, 6.484], [2.559, 4.74, 5.33], [1.379, 4.453, 7.833], [7.242, 0.796, 9.564], [2.114, 0.864, 11.494], [1.242, 4.994, 6.282], [0.971, 6.608, 6.313], [2.547, 6.65, 9.371], [9.504, 1.977, 11.836], [8.746, 0.169, 9.645], [6.099, 9.118, 10.326], [6.867, 3.965, 10.078], [9.262, 3.897, 6.742], [3.867, 6.323, 8.571], [2.637, 9.055, 10.471], [5.434, 0.229, 7.998], [4.122, 8.143, 6.183], [0.482, 7.511, 10.295], [6.134, 4.733, 8.871], [9.126, 5.378, 7.384], [7.634, 10.082, 6.341], [3.843, 5.244, 7.377], [9.857, 5.261, 15.616], [6.588, 7.398, 22.598], [6.587, 10.122, 22.404], [9.632, 1.405, 14.898], [10.088, 7.398, 22.596], [8.34, 4.912, 24.359], [10.276, 5.002, 20.284], [7.336, 3.55, 19.027], [10.09, 10.121, 22.405], [1.337, 2.471, 24.409], [10.088, 3.619, 23.986], [1.213, 2.084, 19.188], [6.807, 0.73, 16.638], [4.837, 4.913, 24.359], [10.086, 2.148, 22.596], [4.837, 7.296, 18.848], [4.837, 7.721, 24.411], [8.337, 2.47, 24.414], [9.968, 9.902, 20.199], [1.443, 1.567, 17.056], [2.955, 3.242, 18.744], [10.089, 8.868, 23.988], [1.338, 7.72, 24.411], [1.338, 10.163, 24.362], [5.157, 2.174, 16.962], [3.06, 4.718, 20.17], [3.084, 7.175, 15.197], [1.248, 8.895, 20.296], [1.796, 9.258, 17.609], [4.533, 8.426, 17.311], [8.641, 4.562, 16.943], [1.337, 4.913, 24.359], [3.088, 3.618, 23.986], [6.559, 4.954, 20.239], [4.771, 6.101, 20.669], [8.288, 0.657, 20.806], [8.338, 10.161, 24.361], [3.306, 3.973, 15.946], [6.264, 0.636, 18.596], [10.089, 4.872, 22.402], [10.302, 0.693, 18.842], [3.088, 10.121, 22.404], [6.588, 4.872, 22.403], [6.588, 2.147, 22.599], [1.289, 3.617, 20.542], [6.588, 3.619, 23.986], [8.337, 6.283, 22.886], [8.37, 5.658, 20.849], [4.206, 2.265, 14.432], [1.378, 6.077, 20.668], [3.088, 2.147, 22.596], [1.432, 0.904, 20.831], [4.838, 2.471, 24.412], [4.837, 1.032, 22.887], [4.643, 2.008, 19.034], [8.338, 7.72, 24.413], [3.087, 4.872, 22.403], [3.088, 8.868, 23.987], [3.088, 0.719, 18.87], [9.309, 6.347, 18.799], [1.337, 6.282, 22.885], [6.589, 8.869, 23.988], [1.336, 1.032, 22.886], [3.087, 7.399, 22.595], [4.838, 10.162, 24.362], [0.248, 10.031, 15.547], [5.881, 4.299, 15.576], [2.902, 9.887, 20.371], [8.372, 1.979, 17.056], [8.337, 1.033, 22.888], [4.837, 6.283, 22.885], [6.603, 10.134, 20.308], [7.306, 8.949, 17.196], [1.653, -0.046, 16.43], [9.869, 8.764, 18.232], [8.326, -0.089, 15.472], [9.96, 3.416, 18.861], [7.316, 3.922, 14.277], [9.25, 3.408, 14.737], [1.245, 4.825, 14.81], [5.613, 0.796, 13.36], [8.518, 7.739, 18.089], [3.379, 5.928, 18.352], [6.91, 1.905, 14.623], [4.742, 8.86, 20.081], [8.056, 8.752, 19.826], [2.324, 3.258, 14.134], [1.074, 1.83, 14.636], [8.734, 7.117, 16.361], [7.71, 8.59, 15.064], [5.927, 1.953, 11.765], [9.186, 8.07, 13.831], [4.921, 3.647, 20.213], [4.893, 0.884, 20.781], [3.067, -0.322, 15.438], [8.324, 5.735, 14.149], [4.485, 8.553, 15.388], [6.082, 7.569, 14.765], [2.485, 5.794, 16.46]]}, "run_times": ["melt and quench of 2 cells with the learned potential PET-MAD, 64 runs (171 atoms): 4,347 to 7,940 s each on 4 vCPUs (AMD EPYC).", "r²SCAN relaxation, 126 runs (171 atoms): 133 to 1,594 s each on 16 vCPUs (AMD EPYC, Intel Xeon).", "HSE06 single point, 4 runs (171 atoms): 742 to 1,314 s each on 16 vCPUs (AMD EPYC)."]}